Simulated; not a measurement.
{"formula": "Ce3Sn5", "space_group": "Cmcm", "property": "Mössbauer parameters", "of": {"nucleus": "119Sn"}, "method": {"name": "r²SCAN", "program": "dft", "known_error": "In our tests its isomer shifts missed 27 measured ones by 0.12 mm/s on average, and its splittings were typically a quarter off, and too large for tin(II)."}, "notes": ["The parameters are for atoms at rest. Velocities are for the γ ray of 23.87 keV. The splitting has the sign of eQVzz, for the excited level's tabulated quadrupole moment Q of −132 mb (Stone, IAEA, INDC(NDS)-0833, 2021). A site's number counts its element's sites in the structure's order.", "The hyperfine field rests on the calculated magnetic order, leaves out its orbital and dipolar parts, and isn't given as a value. At Sb in Pd₂MnSb it was 15% too large (Phys. Rev. C 13, OSTI 7362589).", "The isomer shift is against CaSnO₃ or SnO₂, from the density at the nucleus by a straight line that is fitted to the measured shifts of 27 sites. How well it ranks similar crystals hasn't been tested.", "Spin–orbit coupling is left out, which can move the gradients at and beside Ce and Sn. In our tests it moved some heavy elements' by next to nothing, and Bi's in Bi₂Se₃ by over half.", "The gradients are those of the magnetic state, whose order, uneven filling of the orbitals or slight distortion can give a site a gradient or an asymmetry that the structure's symmetry forbids.", "Where the asymmetry is near 1, the signs and Vzz's axis say little.", "A range runs over a site's atoms, which the magnetic state makes differ.", "The remaining notes are on the crystal's structure and ground state.", "r²SCAN leaves the 4f electron of trivalent Ce at the Fermi level, which can make an insulator a metal. A partly filled 4f shell has several states in r²SCAN, and a calculation can end in one that is up to 0.1 eV per atom above the lowest.", "r²SCAN can give a metal moments that are too large, or that the real one lacks, and can choose the wrong order."], "caution": "The crystal's structure or ground state is in some doubt; see the notes after the results.", "structure": {"cell": {"a": 10.355, "b": 8.305, "c": 10.537}, "sites": [["Ce", "4c", 0, 0.1357, 0.25], ["Ce", "8e", 0.2971, 0, 0], ["Sn", "4c", 0, 0.5249, 0.25], ["Sn", "8f", 0, 0.1821, 0.5476], ["Sn", "8g", 0.21, 0.7833, 0.25]], "relaxed_in": "r²SCAN", "starting_structure": "a calculated one from the Materials Project"}, "values": {"sites": {"Sn1": {"isomer_shift_mm_per_s": 2.18, "quadrupole_splitting_mm_per_s": 1.13, "Vzz_1e21_V_per_m2": -12.9, "asymmetry": 0.59, "Vzz_axis": "along c", "contact_hyperfine_field_T": null}, "Sn2": {"isomer_shift_mm_per_s": {"from": 2.1, "to": 2.11}, "quadrupole_splitting_mm_per_s": {"from": -1.45, "to": -1.38}, "Vzz_1e21_V_per_m2": {"from": 14.9, "to": 15.6}, "asymmetry": 0.86, "Vzz_axis": "towards a neighbouring Sn", "contact_hyperfine_field_T": null}, "Sn3": {"isomer_shift_mm_per_s": 2.1, "quadrupole_splitting_mm_per_s": -0.85, "Vzz_1e21_V_per_m2": 9.37, "asymmetry": 0.75, "Vzz_axis": "at 20° to its shortest bond (to Sn)", "contact_hyperfine_field_T": null}}, "mean_isomer_shift_mm_per_s": 2.12}, "ground_state": {"method": "r²SCAN", "program": "dft", "energy_above_hull_meV_per_atom": 6, "magnetic_order": "ferromagnetic", "kind_of_order_is_decided_in_this_method": false}, "notes_on_the_results": {"notes": ["At Sn1 the calculation gives a contact hyperfine field of −7.8 T, counted as positive along the crystal's net spin moment.", "At Sn2 the calculation gives a contact hyperfine field of −5.3 to +3.9 T, counted as positive along the crystal's net spin moment.", "At Sn3 the calculation gives a contact hyperfine field of −6.2 T, counted as positive along the crystal's net spin moment.", "By Löwdin's projections, Sn1's valence shell holds 1.43 s and 2.68 p electrons, of which the p orbital along the axis of Vzz holds 1.00 electrons, and the two across it 0.84 each on average; Sn2's valence shell holds 1.40 s and 2.70 p electrons, of which the p orbital along the axis of Vzz holds 0.77 electrons, and the two across it 0.97 each on average; Sn3's valence shell holds 1.41 s and 2.74 p electrons, of which the p orbital along the axis of Vzz holds 0.82 electrons, and the two across it 0.96 each on average. These counts move charge from anions to cations, so they compare only between sites with like neighbours, and to about 0.03 electron. In our tests an imbalance of under 0.2 electron followed the gradient poorly. In a few test crystals an s electron was worth about +3.6 mm/s of shift, and a p electron −0.4.", "The remaining notes are on the crystal's structure and ground state.", "The magnetic order is undecided, since the lowest states are too close to rank with confidence."]}, "run_times": {"this_property": ["r²SCAN single point with electric field gradients, 2 runs (16 atoms, spin-polarised): 4.5 min (192 k-points) and 10 min (432 k-points) on 16 vCPUs (AMD EPYC).", "r²SCAN single point (16 atoms, 192 k-points, spin-polarised): 2.5 min on 16 vCPUs (AMD EPYC).", "Together these used 4.6 vCPU-hours."]}}